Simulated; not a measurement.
{"material": "amorphous SiO₂/largely crystalline HfO₂ with an oxide layer of 75% Mg and 25% La", "family": "dipole layers between amorphous silica and largely crystalline hafnia", "design": {"dopant": "La", "codopant": "Mg", "share": 75}, "added_cations_1e14_per_cm2": {"La": 1.81, "Mg": 5.44}, "method": "Learned potentials made this structure. NEP89 quenched the two films, and PET-MAD relaxed them, and then, with every mass set to 25 u, melted the middle of the stack at 5000 K, held it at 3200 K for 4.5 ps, cooled it to 1400 K in 9 ps and then to 100 K, and relaxed it. r²SCAN at 500 eV (PAW, Γ point, dipole correction) then relaxed it for up to 12 steps, towards 0.12 eV/Å. Atoms tagged 0 stayed where the potentials put them, and those tagged 2 moved as one body. The undoped stacks' and crystalline oxides' values were calculated beforehand in the DFT code, with the same PAW files. A threshold shift is the vacuum step of a blank, which is the same stack with a layer of HfO₂, less this stack's.", "check_against_measurements": "This method missed its check: for six elements, differences between mean shifts were 0.32 V off, where 0.25 was allowed and predicting no change gives 0.44. That supports a large change's direction, and not its size. The other quantities are unchecked.", "limits": "There is no silicon channel, gate metal or fixed charge, and the layer was put at the interface by hand. The potentials have no explicit long-range electrostatics. PET-MAD's energies favour large dipoles more than r²SCAN's do, so it probably exaggerates differences between layers. The slab's free faces can set its gap. The melt's height is fixed by an assumed volume for each oxide, which the added thickness mostly repeats.", "note": "This is one small glass. Its step scatters from glass to glass by 0.6 to 1.2 V, depending on the layer, so only the mean of many is a prediction. A state's shares are as the DFT code divides it among the atoms, and another division would give other shares.", "zero_of_the_shifts": "The blank only adds HfO₂ to HfO₂, which should shift nothing, yet its vacuum step lies 0.26 ± 0.05 V from that of the stack with no layer, for an unknown cause. So the zero of these shifts is unsure by about that much, and those from the blank were mostly more negative than the measured ones.", "threshold_shift_of_all_cells_V": {"mean": -0.414, "standard_error": 0.083, "cells": 127, "mean_from_the_stack_with_no_layer": -0.152}, "r2SCAN": {"vacuum_step_hafnia_less_silica_eV": 0.568, "slab_gap_eV": 3.643, "highest_filled_state_shares": {"O": 0.95, "Si": 0.0, "Hf": 0.05, "Mg": 0.0, "La": 0.0}, "lowest_empty_state_shares": {"O": 0.62, "Si": 0.21, "Hf": 0.0, "Mg": 0.03, "La": 0.14}, "threshold_shift_V": -1.985, "largest_force_left_eV_per_angstrom": 0.076, "dopants": {"La": {"effective_coordination_number": 4.82, "oxygen_bond_angstrom": 2.399, "share_of_its_oxygens_on_Si": 0.73, "share_of_its_oxygens_on_Hf": 0.36}, "Mg": {"effective_coordination_number": 4.15, "oxygen_bond_angstrom": 2.034, "share_of_its_oxygens_on_Si": 0.68, "share_of_its_oxygens_on_Hf": 0.45}}, "Si_O_Si_bridges": 41, "oxygens_on_one_Si": 14, "O_O_bonds": 0}, "structure_from_the_learned_potentials": {"cell_angstrom": [10.5, 10.5, 29.0], "elements": "O O O O O O Si O O O O O Si Si O O Si O O Si O O Si Si O O O Si O Si Si O O O O O Si O O O Si O O Si Si Si O Si Si Si Si Si O O Si Si O O O O O Si O O Si O O O O O O O Hf O Hf Hf O Hf Hf Hf O Hf O O O O O O O Hf Hf O Hf Hf O O O O Hf O O O Hf O O O O Hf O O O O O Hf O O O Hf Hf Hf O Hf O O O Hf Hf O O O O O O O O O O Hf Hf O O O Hf O O O O O O Mg O Mg O Mg O Mg O Mg Mg La La", "tags": "11011101000011110100001111110101011001101010001011111001111110011000000121112121222212212121211121221121211211122111211112222122112212222121112211111111111111111", "positions_angstrom": [[1.447, 3.682, 12.851], [4.123, 10.101, 13.369], [5.738, 10.232, 6.565], [5.606, 7.408, 17.307], [2.158, 4.78, 15.297], [6.769, 0.814, 14.01], [6.43, 6.566, 7.793], [8.57, 6.851, 10.572], [1.25, 0.537, 7.678], [0.655, 1.933, 5.558], [3.642, 8.702, 7.003], [6.142, 5.999, 9.315], [9.42, 3.952, 14.944], [4.356, 6.939, 10.84], [10.057, 1.288, 9.35], [5.815, 3.395, 13.748], [0.728, 7.141, 8.194], [2.222, 1.937, 9.728], [9.621, 7.134, 5.647], [8.644, 1.46, 8.532], [10.139, 5.967, 7.952], [3.02, 0.403, 5.885], [1.688, 3.471, 14.509], [0.564, 8.666, 13.529], [3.07, 6.836, 17.683], [10.012, 9.56, 14.359], [10.202, 7.967, 12.291], [7.1, 6.159, 10.652], [0.461, 9.756, 5.452], [5.882, 7.511, 15.726], [0.999, 1.764, 8.715], [3.909, 5.465, 11.218], [2.16, 6.698, 7.542], [0.666, 7.485, 9.792], [7.493, 2.223, 12.067], [4.944, 6.432, 7.079], [1.363, 0.512, 6.062], [7.86, 2.558, 9.481], [1.161, 7.567, 14.558], [7.773, 0.113, 8.306], [3.617, 1.044, 9.847], [8.379, 9.39, 6.136], [10.19, 9.541, 17.58], [7.14, 9.61, 7.193], [4.124, 10.233, 6.942], [3.674, 7.267, 7.714], [4.628, 2.01, 10.606], [10.28, 2.947, 6.542], [10.173, 7.026, 10.995], [6.745, 0.08, 15.481], [3.146, 9.573, 12.2], [8.1, 3.192, 10.944], [8.058, 7.37, 17.644], [0.056, 8.493, 7.599], [9.87, 8.713, 6.146], [7.017, 2.339, 13.601], [1.65, 9.587, 12.753], [0.368, 5.616, 11.378], [2.951, 2.45, 14.585], [6.556, 8.966, 15.086], [9.678, 3.351, 11.338], [9.252, 5.818, 6.595], [8.962, 2.128, 7.08], [5.983, 7.1, 11.462], [0.05, 4.344, 12.262], [9.746, 4.379, 5.951], [3.961, 7.389, 9.309], [6.796, 8.162, 7.856], [7.65, 5.815, 7.001], [4.055, 0.388, 8.436], [0.745, 3.134, 7.858], [3.211, 10.287, 10.78], [5.153, 6.585, 22.018], [8.914, 4.986, 16.04], [5.14, 0.377, 18.24], [8.82, 5.496, 18.231], [5.152, 2.701, 23.491], [6.871, 8.167, 19.229], [3.402, 3.997, 23.121], [1.67, 0.291, 17.977], [1.653, 2.702, 23.493], [6.904, 9.248, 23.118], [10.403, 0.219, 21.732], [6.902, 2.748, 21.536], [3.458, 9.707, 17.842], [5.155, 7.954, 23.489], [5.152, 10.394, 23.543], [5.046, 1.588, 19.892], [3.401, 2.747, 21.536], [1.584, 5.516, 18.449], [3.403, 9.248, 23.118], [6.829, 9.744, 17.877], [6.9, 3.998, 23.121], [10.422, 2.864, 19.423], [5.145, 9.333, 19.639], [1.626, 4.067, 19.893], [3.403, 0.22, 21.729], [5.061, 4.094, 19.57], [8.651, 6.584, 22.019], [10.406, 7.998, 21.532], [1.568, 9.29, 19.416], [8.716, 1.566, 19.899], [10.403, 9.245, 23.12], [1.672, 1.527, 19.768], [3.404, 5.47, 21.732], [0.069, 6.829, 17.803], [6.889, 1.782, 18.039], [1.652, 6.584, 22.016], [10.335, 1.533, 17.805], [6.987, 6.545, 15.06], [8.702, 4.049, 19.676], [8.653, 7.953, 23.49], [8.652, 10.394, 23.548], [6.874, 3.143, 19.463], [8.107, 3.024, 14.649], [0.211, 2.919, 15.076], [10.404, 2.745, 21.539], [8.55, 0.366, 18.24], [10.304, 8.242, 19.331], [3.336, 2.928, 19.474], [8.598, 9.349, 19.642], [5.154, 1.334, 22.018], [3.404, 7.997, 21.534], [1.652, 5.143, 23.544], [5.152, 5.144, 23.545], [4.931, 5.516, 18.053], [1.652, 1.334, 22.02], [8.654, 2.703, 23.493], [6.922, 4.795, 18.024], [3.168, 4.338, 17.947], [8.649, 5.144, 23.547], [6.901, 5.47, 21.731], [1.66, 6.847, 19.925], [6.906, 7.998, 21.533], [1.652, 7.952, 23.488], [6.905, 0.222, 21.73], [1.654, 10.393, 23.546], [3.408, 8.238, 19.31], [10.402, 3.998, 23.122], [3.756, 8.047, 11.922], [5.129, 6.818, 19.766], [8.723, 6.756, 19.903], [8.655, 1.335, 22.022], [10.4, 5.47, 21.733], [3.428, 1.784, 17.725], [1.703, 0.31, 15.974], [0.022, 4.301, 17.961], [9.728, 4.803, 13.583], [8.246, 0.365, 16.07], [2.733, 6.733, 15.498], [5.002, 4.695, 16.214], [6.732, 4.646, 15.449], [5.295, 0.564, 16.074], [10.275, 0.529, 15.692], [4.479, 7.475, 14.879], [5.272, 8.436, 13.362], [7.323, 4.63, 11.154], [3.45, 0.486, 15.116], [3.643, 3.355, 16.311], [9.257, 7.754, 15.83], [4.071, 3.467, 12.19]]}, "structure_after_r2SCAN": {"cell_angstrom": [10.5, 10.5, 29.0], "elements": "O O O O O O Si O O O O O Si Si O O Si O O Si O O Si Si O O O Si O Si Si O O O O O Si O O O Si O O Si Si Si O Si Si Si Si Si O O Si Si O O O O O Si O O Si O O O O O O O Hf O Hf Hf O Hf Hf Hf O Hf O O O O O O O Hf Hf O Hf Hf O O O O Hf O O O Hf O O O O Hf O O O O O Hf O O O Hf Hf Hf O Hf O O O Hf Hf O O O O O O O O O O Hf Hf O O O Hf O O O O O O Mg O Mg O Mg O Mg O Mg Mg La La", "tags": "11011101000011110100001111110101011001101010001011111001111110011000000121112121222212212121211121221121211211122111211112222122112212222121112211111111111111111", "positions_angstrom": [[1.262, 3.415, 12.778], [3.91, 9.856, 13.321], [5.738, 10.232, 6.565], [5.362, 6.873, 17.122], [1.77, 4.454, 15.249], [6.648, 0.362, 13.83], [6.43, 6.566, 7.793], [8.521, 6.64, 10.508], [1.25, 0.537, 7.678], [0.655, 1.933, 5.558], [3.642, 8.702, 7.003], [6.142, 5.999, 9.315], [9.167, 3.578, 14.774], [4.29, 6.795, 10.799], [10.053, 1.286, 9.332], [5.508, 2.847, 13.639], [0.728, 7.141, 8.194], [2.219, 1.901, 9.733], [9.621, 7.134, 5.647], [8.644, 1.46, 8.532], [10.139, 5.967, 7.952], [3.02, 0.403, 5.885], [1.426, 3.13, 14.443], [0.408, 8.406, 13.494], [2.822, 6.292, 17.524], [9.798, 9.23, 14.302], [10.045, 7.709, 12.266], [7.028, 6.031, 10.688], [0.461, 9.756, 5.452], [5.656, 7.013, 15.543], [0.999, 1.764, 8.715], [3.86, 5.305, 11.079], [2.16, 6.698, 7.542], [0.625, 7.393, 9.802], [7.406, 1.983, 11.978], [4.944, 6.432, 7.079], [1.363, 0.512, 6.062], [7.761, 2.514, 9.414], [1.022, 7.276, 14.468], [7.773, 0.113, 8.306], [3.564, 0.925, 9.882], [8.379, 9.39, 6.136], [9.954, 8.975, 17.489], [7.14, 9.61, 7.193], [4.124, 10.233, 6.942], [3.674, 7.267, 7.714], [4.584, 1.815, 10.698], [10.28, 2.947, 6.542], [10.113, 6.829, 10.951], [6.533, -0.385, 15.302], [2.954, 9.37, 12.126], [7.947, 3.056, 10.922], [7.82, 6.839, 17.483], [0.056, 8.493, 7.599], [9.87, 8.713, 6.146], [6.793, 1.919, 13.471], [1.452, 9.341, 12.661], [0.317, 5.417, 11.324], [2.671, 2.099, 14.505], [6.345, 8.498, 14.919], [9.541, 3.207, 11.2], [9.252, 5.818, 6.595], [8.962, 2.128, 7.08], [5.893, 6.964, 11.489], [-0.087, 4.136, 12.174], [9.746, 4.379, 5.951], [3.961, 7.389, 9.309], [6.796, 8.162, 7.856], [7.65, 5.815, 7.001], [4.055, 0.388, 8.436], [0.745, 3.134, 7.858], [3.041, 10.149, 10.726], [4.868, 5.942, 21.828], [8.715, 4.595, 15.894], [4.859, -0.199, 18.058], [8.553, 4.934, 18.059], [4.867, 2.058, 23.302], [6.592, 7.602, 19.059], [3.117, 3.354, 22.932], [1.326, -0.345, 17.829], [1.368, 2.059, 23.304], [6.619, 8.605, 22.929], [10.118, -0.425, 21.543], [6.617, 2.104, 21.347], [3.147, 9.146, 17.67], [4.87, 7.31, 23.299], [4.867, 9.75, 23.354], [4.766, 0.987, 19.714], [3.116, 2.103, 21.347], [1.315, 4.919, 18.225], [3.118, 8.604, 22.929], [6.56, 9.179, 17.709], [6.615, 3.354, 22.931], [10.139, 2.286, 19.236], [4.856, 8.747, 19.452], [1.35, 3.458, 19.669], [3.118, -0.424, 21.54], [4.815, 3.513, 19.358], [8.366, 5.94, 21.829], [10.121, 7.355, 21.343], [1.291, 8.669, 19.289], [8.436, 0.979, 19.721], [10.118, 8.602, 22.93], [1.401, 0.919, 19.537], [3.119, 4.827, 21.542], [-0.192, 6.265, 17.627], [6.611, 1.21, 17.872], [1.367, 5.94, 21.827], [10.023, 0.985, 17.6], [6.771, 6.056, 14.9], [8.406, 3.47, 19.484], [8.368, 7.309, 23.3], [8.367, 9.751, 23.358], [6.604, 2.546, 19.296], [7.838, 2.658, 14.544], [-0.067, 2.513, 14.883], [10.119, 2.102, 21.349], [8.267, -0.219, 18.095], [10.018, 7.63, 19.194], [3.08, 2.336, 19.282], [8.315, 8.758, 19.493], [4.869, 0.691, 21.829], [3.119, 7.354, 21.345], [1.367, 4.5, 23.354], [4.867, 4.5, 23.356], [4.661, 4.98, 17.877], [1.368, 0.69, 21.831], [8.369, 2.06, 23.304], [6.668, 4.199, 17.71], [2.933, 3.775, 17.772], [8.364, 4.5, 23.358], [6.616, 4.826, 21.542], [1.383, 6.208, 19.734], [6.621, 7.355, 21.344], [1.367, 7.309, 23.298], [6.62, -0.422, 21.541], [1.369, 9.75, 23.357], [3.119, 7.662, 19.15], [10.117, 3.354, 22.933], [3.593, 7.862, 11.839], [4.871, 6.224, 19.576], [8.444, 6.151, 19.723], [8.37, 0.692, 21.832], [10.115, 4.827, 21.544], [3.27, 1.246, 17.508], [1.415, -0.132, 15.838], [-0.272, 3.72, 17.777], [9.499, 4.499, 13.464], [8.0, -0.119, 15.945], [2.527, 6.35, 15.42], [4.698, 4.287, 15.974], [6.558, 4.211, 15.549], [5.083, 0.078, 15.89], [10.006, 0.251, 15.554], [4.258, 7.05, 14.696], [5.056, 8.195, 13.303], [7.168, 4.484, 11.174], [3.18, 0.106, 15.07], [3.511, 2.806, 16.182], [9.053, 7.305, 15.7], [3.85, 3.318, 12.177]]}, "run_times": ["melt and quench of 2 cells with the learned potential PET-MAD, 64 runs (161 atoms): 1,964 to 5,217 s each on 4 vCPUs (AMD EPYC, Intel Xeon).", "r²SCAN relaxation, 127 runs (161 atoms): 102 to 968 s each on 16 vCPUs (AMD EPYC, Intel Xeon).", "HSE06 single point, 4 runs (161 atoms): 380 to 702 s each on 16 vCPUs (AMD EPYC, Intel Xeon)."]}